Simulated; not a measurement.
{"formula": "CuTaN2", "space_group": "R-3m", "property": "elastic stiffness", "method": {"name": "r²SCAN, from the stresses under strains of about 1% with the atoms relaxed, at 0 K", "program": "dft", "known_error": "In our tests of r²SCAN on semiconductors and insulators without moments, the bulk modulus was typically 6% from the measured one (167 crystals), and the shear modulus 4%, mostly too high (57)."}, "notes": ["The constants are the independent ones, in Voigt's notation, with x along a and y in the plane of a and b.", "The first three moduli are a polycrystal's, as Hill's means of Reuss's and Voigt's bounds, and they give the sound speeds and the Debye temperature. The hydrostatic bulk modulus is a single crystal's, in the limit of zero pressure. The minimum conductivity is Cahill's estimate of what vibrations alone would carry in the same solid fully disordered, at high temperature, and isn't the crystal's.", "An elastically stable crystal can still have unstable vibrations.", "The values leave out spin–orbit coupling."], "caution": "Some of these results are doubtful; see the notes after them.", "structure": {"cell": {"a": 3.139, "c": 17.389}, "sites": [["Cu", "3a", 0, 0, 0], ["Ta", "3b", 0, 0, 0.5], ["N", "6c", 0, 0, 0.1061]], "relaxed_in": "r²SCAN", "starting_structure": "a calculated one from the Materials Project"}, "values": {"bulk_modulus_GPa": 220, "shear_modulus_GPa": 67.1, "young_modulus_GPa": 183, "poisson_ratio": 0.36, "elastically_stable": true, "elastic_constants_GPa": {"C11": 390, "C12": 97.9, "C13": 129, "C33": 510, "C44": 16.8, "C14": 0.3}, "density_g_per_cm3": 9.15, "hydrostatic_bulk_modulus_GPa": 217, "bulk_modulus_bounds_GPa": [217, 222], "shear_modulus_bounds_GPa": [35.9, 98.3], "universal_anisotropy_index": 8.7, "bulk_over_shear_modulus": 3.28, "young_moduli_along_x_y_z_GPa": [345, 345, 442], "linear_compressibilities_along_x_y_z_per_TPa": [1.77, 1.77, 1.07], "longitudinal_sound_speed_km_per_s": 5.81, "transverse_sound_speed_km_per_s": 2.71, "mean_sound_speed_km_per_s": 3.05, "debye_temperature_K": 393, "minimum_lattice_thermal_conductivity_W_per_m_K": 1.2}, "ground_state": {"method": "r²SCAN", "program": "dft", "energy_above_hull_meV_per_atom": 149, "magnetic_order": "none"}, "notes_on_the_results": {"notes": ["The crystal is so anisotropic that its polycrystal's shear modulus, and what follows from that, is only a rough guide.", "The remaining notes are on the crystal's structure and ground state.", "At its size, the gap in r²SCAN is typically 20 to 40% too narrow, by our tests, and can be under half the real one."]}, "run_times": {"this_property": ["r²SCAN relaxation in a fixed cell for the elastic constants, 4 runs (4 atoms, 1,323 k-points): from 9 s (3 steps) to 10 s (4 steps) on 16 vCPUs (AMD EPYC), summing to 37 s.", "r²SCAN relaxation in a fixed cell for the elastic constants (4 atoms, 1,323 k-points, 2 steps): 7 s on 4 vCPUs (AMD EPYC).", "Together these used 10 vCPU-minutes."]}}